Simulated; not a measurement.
{"formula": "W3Se4S2", "space_group": "P-6m2", "property": "point defect", "of": {"defect": "Nb on W's site", "site": ["W", "1a", 0, 0, 0]}, "method": {"name": "DD-RSH-CAM supercell at one k-point, with the atoms held where r²SCAN+rVV10 left them after a search in PBEsol, and corrected for its size", "program": "VASP 6.6.1, with our DFT code for the band gap and the permittivities, and pydefect 0.10.1 for the correction", "known_error": "Four deep acceptors' levels were 0.4 to 1.2 eV deeper than measured."}, "notes": ["Where Nb has a partly filled d or f shell, its levels are less sure, since its structures and spins come from semilocal functionals, and a hybrid too can misplace such a shell.", "Each charge's spin was chosen at a k-point that splits degenerate levels, and in PBEsol unless another came close there, so a higher one may be the true one. Only the nearest neighbours are listed, so longer bonds may be left out.", "The remaining notes are on the crystal's structure and ground state.", "With spin–orbit coupling a gap in r²SCAN+rVV10 is usually too narrow, so it needn't be nearer the real one than the gap without."], "caution": "Some of these results are doubtful; see the notes after them.", "values": {"host_band_gap_eV": 1.17, "stable_charges": [0, -1], "further_charges_may_be_stable": true, "transition_levels": [{"charges": "0/-1", "above_valence_band_eV": null, "below_conduction_band_eV": null}]}, "structure": {"cell": {"a": 3.253, "c": 20.001}, "sites": [["W", "1a", 0, 0, 0], ["W", "2h", "1/3", "2/3", 0.3197], ["Se", "2g", 0, 0, 0.2356], ["Se", "2g", 0, 0, 0.4038], ["S", "2h", "1/3", "2/3", 0.0768]], "relaxed_in": "r²SCAN+rVV10", "starting_structure": "a calculated one from the Alexandria database"}, "ground_state": {"method": "r²SCAN+rVV10", "program": "our DFT code", "energy_above_hull_meV_per_atom": 21, "magnetic_order": "none"}, "notes_on_the_results": {"notes": ["The perfect crystal gains by a distortion that a defect or a carrier set off in another calculation, so it is probably unstable at 0 K, and these numbers are for the undistorted form.", "Charges from +1 to −1 were calculated, in a supercell of 81 atoms whose images lie 9.8 Å apart. There, at one mean-value k-point, away from Γ, VASP relaxed ten defect structures with PBEsol, and then, with r²SCAN+rVV10, the best at each charge that the defect held. A relaxation stops, often at its first step in the second functional, once it is predicted to gain under 4 meV more in the first or 8 meV in the second, and that gain is counted. One that runs out of steps may have up to 50 meV left. The size correction (after Kumagai and Oba) uses a static permittivity of 5.3 to 13.9 by axis. Of two sites it is on the one that is lowest at a charge of +1, by 0.59 eV in PBEsol. Its other charges were started only there, and on another site its levels may differ.", "VASP then ran DD-RSH-CAM on three of the defect's structures and on the perfect cell, with the atoms held. Those are the states that were stable in r²SCAN or might become so, with any other spin that lay lowest in PBEsol but that neither of the two could hold, and the hybrid hasn't tested any other charge. The valence-band top is the perfect cell's highest level, moved by r²SCAN's step from its k-point to the true top, and the gap of 1.2 eV is DD-RSH-CAM's by our DFT code. These values leave out spin–orbit coupling, which narrows the ground state's gap by 0.14 eV. DD-RSH-CAM's share of exact exchange falls from 100% at short range to 9% at long range, which is the inverse of the crystal's electronic permittivity, and is half way between at 0.4 Å. Where a band edge is made of d levels whose shell isn't full, DD-RSH-CAM's gap can be far too wide: by 1 to 3 eV in the monoxides from MnO to NiO (Liu et al., 2020, J. Phys.: Condens. Matter 32, 015502). In our tests it is 0.7 eV too wide in TiO₂, whose shell is empty, and in LiCoO₂, whose cobalt has no moment, it is 6.5 eV where HSE06 gives 4.2.", "A carrier is widely spread in the hybrid. In so small a cell its exchange with itself and the size correction then make its level too deep, so that isn't settled. In our tests such acceptors came out 0.15 to 0.35 eV deeper than measured.", "A charge of +1 isn't counted, since its last carriers are probably the band's own, which only so small a cell holds near the defect.", "As the Fermi level rises through the gap, the defect's charge seems to go from +1 to 0, then −1. (+1/0) isn't settled, and came out 0.15 eV above the valence-band top and 1.02 eV below the conduction-band bottom. (0/−1) isn't settled, and came out 0.33 eV above the valence-band top and 0.84 eV below the conduction-band bottom.", "Counting from the valence-band top, the study from r²SCAN+rVV10's energies, in HSE06's gap of 1.1 eV, has (0/−1) shallow, about 0.11 eV from the valence-band top by a hydrogen-like model.", "At a charge of +1, it has 6 S at 2.47 Å, where W had 6 S at 2.43 Å. At a charge of 0, with one unpaired electron, it has 6 S at 2.47 Å, where W had 6 S at 2.43 Å. At a charge of −1, it has 6 S at 2.47 Å, where W had 6 S at 2.43 Å.", "At a charge of +1 and 0 a carrier has a wide orbital, which in so small a cell gains up to 0.14 eV too much by exchange with itself, so it may be bound that much less.", "The remaining notes are on the crystal's structure and ground state.", "At its size, the gap in r²SCAN+rVV10 is typically 20 to 40% too narrow, by our tests, and can be under half the real one."]}, "run_times": {"this_property": ["Our DFT code, r²SCAN DFPT permittivity and Born charges with their ground state (9 atoms, 200 k-points, further k-points of its own for the field's response): 26 s on 16 vCPUs (AMD EPYC).", "Our DFT code, RPA@r²SCAN dielectric matrix at one q-point with its ground state (9 atoms, 9 k-points, 765 empty bands, 150 eV screening cutoff): 31 s on 16 vCPUs (Intel Xeon).", "Our DFT code, DD-RSH-CAM single point, 2 runs (9 atoms, 128 k-points): 76 to 88 s each on 16 vCPUs (Intel Xeon).", "Our DFT code, DD-RSH-CAM's screened stand-in single point with band energies (9 atoms, 128 k-points, bands at 3 k-points): 1.9 min on 16 vCPUs (Intel Xeon).", "Our DFT code, r²SCAN single point, 2 runs (9 atoms): 12 s (98 k-points) and 19 s (288 k-points) on 4 vCPUs (AMD EPYC).", "Our DFT code, r²SCAN single point with band energies, 3 runs (9 atoms, 200 k-points): from 18 s (bands at 6 k-points) to 24 s (bands at 79 k-points) on 4 vCPUs (AMD EPYC), summing to 65 s.", "Our DFT code, HSE06 single point with band energies (9 atoms, 128 k-points, bands at 3 k-points): 1.8 min on 16 vCPUs (Intel Xeon).", "Our DFT code, HSE06 single point (9 atoms, 128 k-points): 55 s on 16 vCPUs (Intel Xeon).", "Our DFT code, r²SCAN single point with band energies (9 atoms, 162 k-points, bands at 4 k-points): 13 s on 4 vCPUs (Intel Xeon).", "Our DFT code, r²SCAN DFPT Γ-point phonons, permittivity and Born charges with their ground state (9 atoms, 200 k-points, further k-points of its own for the field's response): 65 s on 16 vCPUs (Intel Xeon).", "pydefect, finite-size charge corrections, 12 runs: 2 to 4 s each on 4 vCPUs, summing to 30 s.", "Its runs, timed or not, include those on the perfect crystal, and the semilocal search for the defect's structures."]}}